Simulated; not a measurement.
{"material": "amorphous In₇₂Ga₁₂Sn₉Zn₇ oxide", "nominal_atomic_percent": {"Ga": 4.78, "In": 28.69, "O": 60.16, "Sn": 3.59, "Zn": 2.79}, "how_its_cells_were_made": "The learned potential PET-MAD-S 1.6 cooled 6 melts of about 100 atoms (starting temperature 3200 to 3400 K) at 71 to 220 K/ps, with its pressure corrected to DFT's, to 45% of their starting temperature, and then to 300 K in a few ps. VASP, in r²SCAN+rVV10 without spin, then relaxed each glass's atoms and volume at 0 K. Springs kept the hot anions from pairing. So fast a quench leaves more disorder than a real glass has, and the composition may really crystallise or unmix.", "cells": 6, "density": {"method": "The volume that VASP's r²SCAN+rVV10 gave after the learned potential's quench.", "known_error": "It was 4% from the measured density (root mean square) in 45 oxide glasses and dense films.", "g_per_cm3": 6.56}, "thermal_conductivity": {"method": "Calculated by the harmonic theory of Allen and Feldman, in r²SCAN+rVV10 without spin, by our plane-wave PAW DFT code. That relaxed each cell's atoms again at its volume, to 0.003 eV/Å, and found its force constants by perturbation theory, at 500 eV and Γ. They were interpolated to 4×4×4 wavevectors, with the long-ranged forces of the Born charges. A mode's diffusivity sums its couplings to the others by the heat flux, and we gave that sum's delta function a Gaussian's standard deviation of 0.97 to 1 meV, which is four spacings of the lower half of the modes. The modes have Bose–Einstein statistics, and the structure is frozen at every temperature. Anharmonicity, the long free paths of sound waves, any electrons' heat and a film's interfaces are left out.", "known_error": "It usually reads low, and it failed its check on films. For about 55 bulk oxide glasses at room temperature, it gave a median 0.8 of the measured value, and 0.65 to 1.1 for eight in ten. About a quarter of those were measured as diffusivities, which we multiplied by our own heat capacities. For 19 oxide and nitride films the median was 0.8 too, but that range was 0.5 to 1.6, and it predicted the changes between one laboratory's films no better than assuming none. In–Zn and In–Ga–Zn oxides read 0.45 to 0.75, and no oxide of Hf or Zr could be checked. Other temperatures are nearly unchecked, and the cold values can be much lower still, as Si₃N₄'s was at 100 K.", "numerical_tests": "In tests on three to fourteen oxide cells each, other k-points, a higher cutoff or HSE06 moved the value at 300 K by under 2%. Twice the atoms moved Al₂O₃'s by 2%, and SiO₂'s by −1 ± 8%. VASP's force constants, with our own sum, agreed within 3% in two cells.", "cautions": ["Some of these results are doubtful; see the notes after them."], "at_300_k_w_per_m_k": 0.77, "its_standard_error_over_the_cells": 0.008, "by_cell_at_300_k_w_per_m_k": {"1": 0.776, "2": 0.776, "3": 0.794, "4": 0.737, "5": 0.771, "6": 0.77}, "thermal_diffusivity_at_300_k_mm2_per_s": 0.311, "by_temperature_w_per_m_k": {"100 K": 0.443, "150 K": 0.576, "200 K": 0.667, "250 K": 0.728, "300 K": 0.77, "400 K": 0.821, "500 K": 0.848, "600 K": 0.864}, "notes_on_the_results": {"cautions": ["In cell 3, the Bragg reflections are near or over our limit for a glass, so there may be some crystalline order."]}}, "minimum_thermal_conductivity": {"method": "Cahill and Pohl's formula, for comparison, with the speeds of sound from Voigt's averages of VASP's r²SCAN+rVV10 elastic constants. For those a learned potential proposed how the ions follow a strain.", "known_error": "For about 75 oxides and nitrides, the value at 300 K was a median 1.0 times the measured one, and 0.7 to 1.6 for eight in ten. Such cells' Young's moduli average about a fifth under the measured ones, so the speeds are probably a tenth low.", "longitudinal_and_transverse_speeds_km_per_s": [4.88, 2.49], "at_300_k_w_per_m_k": 0.89, "at_high_temperature_w_per_m_k": 0.98}, "thermodynamics": {"method": "Our harmonic sums over the same r²SCAN+rVV10 modes of our DFT code, at constant volume.", "known_error": "They weren't checked against measurements. They leave out anharmonicity, expansion, the glass transition and the configurational entropy.", "heat_capacity_j_per_g_k": {"100 K": 0.172, "150 K": 0.248, "200 K": 0.306, "250 K": 0.348, "300 K": 0.378, "400 K": 0.415, "500 K": 0.436, "600 K": 0.448}, "vibrational_entropy_at_300_k_j_per_k_and_mole_of_atoms": 22.1, "zero_point_energy_mev_per_atom": 61.8}, "vibrations": {"method": "Our sums over the same harmonic r²SCAN+rVV10 modes and Allen–Feldman diffusivities of our DFT code, with the cells pooled. A participation ratio is 1 where all atoms share a mode's energy equally.", "known_error": "They weren't checked against measurements. In four cells of various glasses, VASP's wavenumbers agreed within about 5 cm⁻¹ (root mean square). So small a cell describes the lowest band poorly, and overstates a localised mode's participation ratio.", "columns": ["per cent of the modes", "their mean diffusivity in mm²/s", "per cent of the conductivity at 300 K", "their mean participation ratio at Γ", "per cent of the infrared intensity at Γ, by the Born charges of every cell"], "by_wavenumber_per_cm": {"0 to 50": [2.1, 0.776, 6.7, 0.19, 0.3], "50 to 100": [9.6, 0.465, 17.9, 0.28, 1.3], "100 to 150": [12.2, 0.414, 20.0, 0.32, 2.5], "150 to 200": [10.1, 0.378, 14.7, 0.37, 4.3], "200 to 250": [8.8, 0.272, 8.9, 0.36, 5.3], "250 to 300": [7.2, 0.193, 4.9, 0.34, 8.0], "300 to 350": [6.4, 0.191, 4.0, 0.27, 10.9], "350 to 400": [6.4, 0.234, 4.7, 0.25, 14.7], "400 to 450": [6.4, 0.251, 4.7, 0.25, 13.2], "450 to 500": [6.2, 0.255, 4.2, 0.26, 15.3], "500 to 550": [6.4, 0.235, 3.7, 0.25, 7.8], "550 to 600": [6.0, 0.203, 2.7, 0.22, 6.6], "600 to 650": [5.5, 0.159, 1.8, 0.17, 4.2], "650 to 700": [3.9, 0.104, 0.7, 0.09, 3.3], "700 to 750": [2.4, 0.05, 0.2, 0.05, 1.9], "750 to 800": [0.5, 0.023, 0.0, 0.03, 0.5], "800 to 850": [0.2, 0.003, 0.0, 0.02, 0.2]}}, "dielectric_response": {"method": "Perturbation theory in r²SCAN+rVV10 by our DFT code, on a shifted 2×2×2 mesh, with the ions' part from the harmonic modes at Γ. One soft mode can dominate that part in a cell, so these are medians over every cell.", "known_error": "These weren't themselves checked against measurements. In 356 oxide cells both constants were a median 2% above those of a method in VASP, whose static constant erred by about 25% against measured oxides. That one was 1.6 to 1.8 times too high for five of nine films with much La or Zr, and only 0.4 to 0.6 of the four highest measured constants, those of Nb₂O₅, SrTa₂O₆, LaLuO₃ and a bismuth borate.", "electronic_dielectric_constant": 4.35, "static_dielectric_constant": 15.5, "mean_born_charges_e": {"Ga": 2.94, "In": 3.25, "O": -2.12, "Sn": 3.93, "Zn": 2.15}}, "notes_on_the_results": {"remarks": ["2 of the 6 melts showed Bragg peaks at first, and ended amorphous only when cooled again, faster."]}, "run_times": ["r²SCAN+rVV10 relaxation, perturbation theory with a field and Allen–Feldman sums in our DFT code, 6 runs (98 to 103 atoms): 653 to 854 s each on 16 vCPUs (AMD EPYC)."]}